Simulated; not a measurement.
{"formula": "Cu2ZnSnS4", "space_group": "Pmn2_1", "property": "self-trapping of a carrier as a small polaron", "of": {"carrier": "hole"}, "method": {"name": "r²SCAN supercell at one k-point, searched from several distortions in PBEsol, with the carrier's self-interaction avoided by taking its energy from an orbital of the distorted, neutral cell and its forces from a run with a twentieth of it", "program": "VASP 6.6.1, with our DFT code for the permittivities", "known_error": "In 34 cases in oxides and halides, of which only three were free holes, it agreed with measurement on whether a carrier traps itself."}, "notes": ["A starting distortion around a single atom was calculated for Cu and S, and for no other element.", "Only a few of the crystal's bonds and sites were distorted, so a trap elsewhere isn't ruled out.", "The values leave out spin–orbit coupling.", "The remaining notes are on the crystal's structure and ground state.", "A real form can lie above another if it is made at high pressure or temperature. DFT can also misrank two forms, as r²SCAN puts rutile above anatase, and hcp Co above bcc.", "r²SCAN puts Cu's and Ag's filled d levels too high, so such a compound's gap is typically 0.6 to 1.1 eV too narrow, and can close."], "caution": "The crystal's structure or ground state is in some doubt; see the notes after the results.", "structure": {"cell": {"a": 7.607, "b": 6.615, "c": 6.304}, "sites": [["Cu", "4b", 0.2508, 0.1683, 0], ["Zn", "2a", 0, 0.3341, 0.4953], ["Sn", "2a", 0, 0.664, 0.9957], ["S", "2a", 0, 0.3177, 0.867], ["S", "2a", 0, 0.671, 0.383], ["S", "4b", 0.2432, 0.1554, 0.3628]], "relaxed_in": "r²SCAN", "starting_structure": "a calculated one from the Materials Project"}, "values": {"trapping_energy_eV": 0.0}, "ground_state": {"method": "r²SCAN", "program": "our DFT code", "energy_above_hull_meV_per_atom": 10, "magnetic_order": "none"}, "notes_on_the_results": {"notes": ["The supercell has 64 atoms, and its images lie 11.9 Å apart. In that cell, at one mean-value k-point, away from Γ, VASP relaxed seven starting distortions with PBEsol, in which none bound the hole, and then the likeliest of them with r²SCAN. In r²SCAN, at that k-point, the undistorted cell's highest filled orbital is 65% on Cu and 32% on S, counting only what lies within spheres about the atoms.", "No self-trapped hole was found. From the likeliest starting structure it spread too far to count as localised in both functionals, even when the forces that it exerts on the atoms were artificially increased. So the trapping energy is given as 0. A large polaron, wider than the cell, isn't ruled out.", "The remaining notes are on the crystal's structure and ground state.", "Another structure of this formula, a measured one (COD 4328658) in space group I-4, lies 8 meV per atom below the crystal."]}, "run_times": {"this_property": ["Our DFT code, r²SCAN single point (16 atoms, 36 k-points): 27 s on 4 vCPUs (Intel Xeon).", "Our DFT code, r²SCAN DFPT permittivity and Born charges with their ground state (16 atoms, 36 k-points): 5.3 min on 16 vCPUs (AMD EPYC).", "Our DFT code, r²SCAN DFPT Γ-point phonons with their ground state (16 atoms, 36 k-points): 75 min on 16 vCPUs (AMD EPYC)."]}}